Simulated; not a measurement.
{"formula": "Li2CdUS4", "space_group": "P2/m", "property": "band gap", "method": {"name": "HSE06, without phonons or spin–orbit coupling", "program": "dft", "known_error": "We have no test on such magnets, and in our tests on four magnetic dioxides of actinides HSE06 missed the measured gap by 0.3 eV on average."}, "notes": ["The least direct gap is taken within one spin.", "HSE06 with spin–orbit coupling isn't set up here for magnets.", "Spin–orbit coupling, which is left out, splits a partly filled f shell, and may change this gap markedly.", "Coordinates of k are in the reciprocal axes of the conventional cell.", "The remaining notes are on the crystal's structure and ground state.", "A partly filled 5f shell has several states in r²SCAN, and a calculation can end in one that is up to 0.1 eV per atom above the lowest, with another gap and another ranking of the magnetic orders.", "The ground state's moments on uranium are the spins alone, without the orbital moments that spin–orbit coupling brings. The real moments on uranium, and their order, may be quite different, or they may vanish.", "r²SCAN puts the filled 5f levels of uranium too high and the empty ones too low, so the real gap may be much wider than r²SCAN's.", "r²SCAN can choose the wrong magnetic order, or give one to a crystal that really has none."], "caution": "The crystal's structure or ground state is in some doubt; see the notes after the results.", "structure": {"cell": {"a": 6.556, "b": 3.935, "c": 6.587, "beta": 109.37}, "sites": [["Li", "1a", 0, 0, 0], ["Li", "1e", 0.5, 0.5, 0], ["Cd", "1f", 0, 0.5, 0.5], ["U", "1g", 0.5, 0, 0.5], ["S", "2m", 0.249, 0, 0.7461], ["S", "2n", 0.2562, 0.5, 0.2427]], "relaxed_in": "r²SCAN", "starting_structure": "a calculated one from the Alexandria database"}, "values": {"band_gap_eV": 2.31, "gap_type": "indirect", "valence_top_at": "zone-boundary point k = (0.5, 0, 0)", "conduction_bottom_at": "Γ", "least_direct_gap_eV": 2.38, "least_direct_gap_at": "Γ", "band_gap_with_spin_orbit_eV": null}, "ground_state": {"method": "r²SCAN", "program": "dft", "energy_above_hull_meV_per_atom": 31, "band_gap_eV": 0.45, "magnetic_order": "ferromagnetic", "kind_of_order_is_decided_in_this_method": false}, "notes_on_the_results": {"notes": ["Both edges belong to the majority spin.", "The remaining notes are on the crystal's structure and ground state.", "The magnetic order is undecided, since the lowest states are too close to rank with confidence.", "The gap depends on the order: in r²SCAN and on the same k-points, another state, with opposed spins and no net moment, has a gap that is 0.12 eV wider.", "The magnetic order is in doubt, since the runs that ranked the orders may have filled the orbitals differently."]}, "run_times": {"this_property": ["HSE06 single point with band energies, 2 runs (8 atoms, 48 k-points, bands at 5 k-points, spin-polarised): 2.6 to 13 min each on 16 vCPUs (Intel Xeon).", "PBEsol+U single point, 3 runs (8 atoms, 18 k-points, spin-polarised): 6 to 25 s each on 4 vCPUs (Intel Xeon), summing to 39 s.", "PBEsol+U search for the lowest filling of the orbitals (8 atoms, 18 k-points, spin-polarised, light settings): 2.1 min on 4 vCPUs (Intel Xeon).", "Together these used 4.3 vCPU-hours."]}}